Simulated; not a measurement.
{"material": "amorphous Zn₇₅In₂₅ oxide", "family": "amorphous oxide semiconductors", "design": {"base": "Zn", "second": "In", "second_percent": 25, "third": null, "third_percent": 0, "fourth": null, "fourth_percent": 0}, "nominal_atomic_percent": {"In": 11.76, "O": 52.94, "Zn": 35.29}, "method": "One cell of this glass, which learned potentials quenched from the melt and DFT then relaxed. One cell's values scatter about the glass's. Springs kept the hot anions from pairing. So fast a quench leaves more disorder than a real glass has, and the composition may really crystallise or unmix. VASP then calculated the cells in r²SCAN+rVV10 at one k-point, without spin. A cell counts as relaxed if no force is over 0.15 eV/Å. A learned potential proposes how the ions follow a strain or a field, and directions in which it slides are pinned. That can leave one cell's modulus a fifth too high. The moduli are Voigt's averages, an upper bound. Neighbours are counted within 1.32 times the cation's usual distance to its three nearest anions, and their means are over the cations. The mean bond length averages each kind of bond's median. The formation energy is from the elements' crystals and molecules, whose runs had their own cutoff and k-meshes, with no correction. The electrons' responses are plain r²SCAN's. ε∞ is from our DFT code, by perturbation theory on a 3×3×3 mesh, with the cells as VASP had relaxed them. The ions' part of κ is VASP's, with Born charges from a finite field at one k-point. The spectrum is VASP's, of independent electrons on a 3×3×3 mesh, with the empty bands raised by HSE06's shift. Tauc's line is fitted where α is 30,000 to 200,000 per cm, and no gap is given where it ends well below the cells' lowest transitions. The index is at 633 nm, from our DFT code's ε∞, with that spectrum's dispersion.", "check_against_measurements": {"summary": "Against measurements on dense films and bulk glasses of oxides and oxynitrides, this method's mean error, and its root-mean-square error in a change, were: density 1% low and 5% (45 cases); Young's modulus 18% low and 21% (29 cases); index 1% high and 3% (34 cases); dielectric constant κ 3% low and 37% (76 cases); Tauc gap 13% low and 23% (31 cases, and 1 with no value). Over amorphous materials of all sorts, they were 1% high and 2% for 50 bond lengths, and 1% high and 13% for 53 coordination numbers. No formation energy or thermal conductivity was compared. Those cases had ε∞ from VASP's finite field at one k-point, so the index and κ with our DFT code's ε∞ haven't been compared with measurements.", "properties": {"density": {"bar": "met", "least_change_taken_as_resolved": "12%"}, "Young's modulus": {"bar": "missed, with an error in a change of 21% (23% among films), against a bar of 11% and 64% for predicting no change", "least_change_taken_as_resolved": "26%"}, "refractive index": {"bar": "missed, with an error in a change of 4.1% among films, against a bar of 3.5% and 19% for predicting no change", "least_change_taken_as_resolved": "7%"}, "dielectric constant κ": {"bar": "missed, with an error in a change of 37% (45% among films), against a bar of 15% and 90% for predicting no change", "least_change_taken_as_resolved": "57%"}, "mean bond length": {"bar": "missed, with an error in a change of 2.7% among films, against a bar of 2% and 22% for predicting no change", "least_change_taken_as_resolved": "4%"}, "mean coordination number": {"bar": "missed, with an error in a change of 13% (15% among films), against a bar of 10% and 69% for predicting no change", "least_change_taken_as_resolved": "17%"}}}, "atoms_in_the_cell": {"In": 12, "O": 54, "Zn": 36}, "density_g_per_cm3": 5.982, "youngs_modulus_gpa": 103.433, "mean_coordination": 4.479, "mean_bond_length_angstrom": 2.04, "formation_energy_ev_per_atom": -1.6, "static_dielectric_constant": 12.591, "refractive_index": 2.227, "bulk_modulus_gpa": 108.949, "shear_modulus_gpa": 38.543, "electronic_dielectric_constant": 4.479, "hse06_gap_between_levels_at_gamma_ev": 1.949, "failures": [], "structure_from_the_learned_potential": {"cubic_cell_side_angstrom": 10.895, "positions_angstrom": {"In": [[0.247, 1.764, 10.388], [8.763, 8.901, 6.696], [0.607, 3.118, 6.209], [5.896, 4.162, 2.879], [8.54, 4.339, 10.347], [3.834, 0.611, 8.641], [0.23, 0.179, 7.453], [7.712, 1.671, 1.424], [3.643, 1.863, 0.808], [7.555, 4.149, 6.509], [4.735, 7.993, 2.582], [0.604, 1.362, 3.325]], "O": [[4.803, 7.365, 4.674], [8.823, 7.052, 7.608], [0.655, 0.583, 1.246], [7.801, 7.335, 1.986], [0.006, 2.18, 8.171], [7.935, 9.028, 9.91], [8.188, 1.594, 10.219], [8.099, 8.323, 4.723], [9.642, 6.253, 10.614], [5.113, 5.995, 1.976], [2.289, 10.529, 7.692], [5.161, 9.815, 3.656], [2.535, 9.619, 4.87], [3.215, 0.048, 10.661], [2.939, 8.848, 1.945], [0.04, 9.073, 6.584], [10.283, 3.513, 0.364], [4.446, 1.176, 6.556], [10.889, 10.678, 9.669], [2.699, 7.203, 7.095], [1.005, 1.16, 5.566], [2.8, 1.325, 2.938], [1.863, 8.318, 9.669], [5.689, 10.774, 9.271], [5.582, 4.708, 7.04], [8.773, 4.207, 8.272], [2.621, 3.635, 7.21], [3.829, 5.392, 9.77], [5.608, 0.892, 1.304], [0.816, 5.523, 8.992], [0.31, 5.185, 6.217], [4.416, 3.999, 4.587], [1.379, 7.198, 4.107], [10.54, 10.25, 3.654], [9.804, 5.644, 3.079], [6.658, 9.482, 6.829], [5.181, 7.551, 8.604], [1.764, 5.96, 0.975], [6.726, 2.329, 3.348], [7.461, 0.314, 4.782], [8.997, 10.891, 7.564], [4.587, 2.37, 9.602], [7.638, 3.883, 1.349], [7.059, 5.158, 4.594], [8.356, 10.501, 1.837], [1.104, 3.524, 3.992], [4.018, 3.631, 1.828], [9.516, 2.091, 2.837], [7.009, 5.784, 9.989], [5.645, 8.517, 0.756], [0.064, 8.327, 1.141], [9.227, 2.974, 5.839], [7.0, 2.172, 7.437], [2.041, 2.889, 10.548]], "Zn": [[3.596, 5.281, 0.829], [2.958, 3.322, 3.509], [5.542, 5.673, 8.726], [5.032, 10.235, 0.213], [1.566, 9.899, 10.846], [7.518, 9.036, 0.958], [2.968, 7.727, 5.268], [8.387, 1.99, 4.448], [6.434, 1.763, 9.306], [4.357, 3.135, 6.377], [6.522, 0.526, 6.528], [5.903, 0.608, 3.367], [10.299, 10.062, 1.657], [3.433, 7.307, 9.184], [0.651, 9.004, 4.7], [1.953, 5.491, 7.362], [8.965, 2.125, 7.745], [6.48, 6.55, 0.723], [0.964, 4.57, 10.748], [0.591, 7.042, 10.349], [3.161, 10.337, 3.16], [6.086, 8.831, 5.134], [3.183, 3.668, 9.103], [2.83, 0.332, 5.854], [1.574, 8.631, 7.745], [5.214, 5.66, 5.363], [10.114, 5.62, 7.814], [8.145, 6.584, 3.833], [9.655, 6.905, 1.55], [8.361, 7.196, 9.453], [6.263, 9.031, 8.702], [0.464, 5.471, 4.276], [8.592, 9.995, 3.8], [9.556, 3.927, 2.265], [1.569, 7.497, 2.18], [8.889, 10.662, 9.558]]}}, "structure_relaxed_by_dft": {"cubic_cell_side_angstrom": 10.846, "positions_angstrom": {"In": [[0.253, 1.737, 10.353], [8.715, 8.854, 6.665], [0.603, 3.101, 6.185], [5.87, 4.159, 2.876], [8.503, 4.285, 10.307], [3.817, 0.619, 8.593], [0.235, 0.172, 7.427], [7.667, 1.674, 1.431], [3.64, 1.862, 0.806], [7.537, 4.156, 6.481], [4.696, 7.966, 2.546], [0.593, 1.347, 3.322]], "O": [[4.782, 7.341, 4.63], [8.74, 6.985, 7.538], [0.678, 0.571, 1.26], [7.749, 7.303, 1.974], [0.03, 2.174, 8.147], [7.917, 8.977, 9.864], [8.165, 1.625, 10.174], [8.068, 8.286, 4.699], [9.599, 6.204, 10.558], [5.083, 5.979, 1.975], [2.285, 10.475, 7.646], [5.119, 9.769, 3.619], [2.509, 9.577, 4.823], [3.21, 0.063, 10.603], [2.899, 8.833, 1.879], [0.03, 9.009, 6.573], [10.24, 3.478, 0.382], [4.439, 1.16, 6.516], [10.838, 10.613, 9.633], [2.718, 7.17, 7.069], [0.988, 1.141, 5.538], [2.795, 1.335, 2.929], [1.87, 8.287, 9.643], [5.68, 10.744, 9.21], [5.553, 4.686, 7.004], [8.741, 4.181, 8.238], [2.61, 3.597, 7.164], [3.806, 5.37, 9.731], [5.589, 0.891, 1.296], [0.836, 5.501, 8.953], [0.32, 5.169, 6.194], [4.388, 4.004, 4.564], [1.38, 7.164, 4.093], [10.481, 10.197, 3.634], [9.761, 5.627, 3.067], [6.628, 9.435, 6.799], [5.174, 7.508, 8.578], [1.743, 5.926, 0.987], [6.68, 2.331, 3.362], [7.412, 0.299, 4.758], [8.953, 0.003, 7.523], [4.576, 2.377, 9.564], [7.593, 3.874, 1.36], [7.03, 5.132, 4.585], [8.306, 10.467, 1.805], [1.075, 3.502, 3.965], [4.011, 3.619, 1.818], [9.462, 2.062, 2.826], [6.978, 5.717, 9.941], [5.601, 8.461, 0.72], [0.056, 8.291, 1.121], [9.208, 2.971, 5.811], [6.966, 2.187, 7.384], [2.039, 2.861, 10.502]], "Zn": [[3.576, 5.261, 0.83], [2.937, 3.321, 3.493], [5.514, 5.622, 8.687], [5.02, 10.189, 0.188], [1.601, 9.825, 0.036], [7.469, 8.991, 0.954], [2.963, 7.707, 5.25], [8.338, 1.983, 4.449], [6.415, 1.784, 9.251], [4.362, 3.118, 6.339], [6.491, 0.529, 6.502], [5.855, 0.617, 3.355], [10.234, 10.022, 1.63], [3.429, 7.279, 9.171], [0.626, 8.949, 4.683], [1.97, 5.463, 7.32], [8.931, 2.118, 7.721], [6.439, 6.511, 0.698], [0.96, 4.538, 10.703], [0.582, 7.019, 10.3], [3.128, 10.303, 3.122], [6.047, 8.804, 5.107], [3.156, 3.655, 9.055], [2.827, 0.33, 5.807], [1.569, 8.576, 7.726], [5.181, 5.656, 5.353], [10.083, 5.602, 7.79], [8.111, 6.552, 3.823], [9.6, 6.868, 1.535], [8.311, 7.14, 9.397], [6.249, 8.99, 8.667], [0.461, 5.445, 4.261], [8.54, 9.947, 3.765], [9.529, 3.902, 2.279], [1.547, 7.463, 2.177], [8.846, 10.621, 9.519]]}}, "run_times": ["r²SCAN response to a field in our DFT code, 4 runs (102 atoms): 30 to 40 s each on one H100."]}